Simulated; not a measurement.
{"formula": "Pd2GeSi", "space_group": "Pmc2_1", "property": "relaxed structure and formation energy", "method": {"name": "r²SCAN", "program": "dft", "known_error": "On alloys and other crystals with few anions or none in our tests, it missed measured formation enthalpies by 0.05 eV per atom and volumes by 1.5% on average. Its competing phases and elements may have used any of our builds. Put on one zero, their energies agreed within 0.13 meV per atom in nine of ten, but about one magnetic run in fifty ended in another state."}, "notes": ["A learned potential took the relaxation's first steps, and DFT finished it. No distortion of lower symmetry was looked for, except any that an order of spins or orbitals brings, so the crystal may be unstable against one.", "The hull is built from a list of measured and predicted phases of these elements, in the same method. Most of those were relaxed by a learned potential and then loosely by DFT, which in a few left the potential's cell as it was.", "In our tests the cohesive energies of 22 transition metals missed by 0.4 eV per atom on average, and a compound carries its elements' errors in proportion.", "The states at the Fermi level are averaged over about 0.1 eV.", "A label such as Pd1 counts that element's sites, in the structure's order.", "The formation energy is relative to fcc Pd (ferromagnetic in r²SCAN, unlike the real metal; the moments lower that metal by about 10 meV per Pd atom), diamond Ge and diamond Si."], "structure": {"cell": {"a": 3.514, "b": 6.213, "c": 5.664}, "sites": [["Pd", "2a", 0, 0.0554, 0], ["Pd", "2b", 0.5, 0.4363, 0.004], ["Ge", "2a", 0, 0.3259, 0.3254], ["Si", "2b", 0.5, 0.1734, 0.6878]], "relaxed_in": "r²SCAN", "before_relaxation": {"source": "a calculated one from the Open Quantum Materials Database", "space_group": "Pmc2_1", "cell": {"a": 3.546, "b": 6.245, "c": 5.72}, "sites": [["Pd", "2a", 0, 0.0556, 0], ["Pd", "2b", 0.5, 0.435, 0.0057], ["Ge", "2a", 0, 0.328, 0.3261], ["Si", "2b", 0.5, 0.1709, 0.6901]]}}, "values": {"formation_energy_eV_per_atom": -0.45, "energy_above_hull_meV_per_atom": 62, "cohesive_energy_eV_per_atom": 4.64, "band_gap_eV": 0.0, "states_at_fermi_level_per_eV_per_atom": 0.25, "unenhanced_sommerfeld_coefficient_mJ_per_K2_per_mol_of_atoms": 0.58, "density_g_per_cm3": 8.42, "volume_Å3_per_atom": 15.46, "magnetic_order": "none", "dimensions_of_bonding": 3, "is_polar": true, "nearest_neighbours_Å": {"Pd–Si": 2.42, "Pd–Ge": 2.49}, "neighbours": {"Pd1": "2 Ge at 2.49 and 2.57 Å, 4 Si (2 at 2.50 and 2 at 2.60 Å) and 4 Pd (2 at 2.91 and 2 at 2.95 Å)", "Pd2": "2 Si at 2.42 and 2.64 Å, 4 Ge (2 at 2.51 and 2 at 2.62 Å) and 4 Pd (2 at 2.94 and 2 at 2.95 Å)", "Ge": "6 Pd at 2.49 to 2.62 Å and 2 Si at 2.86 Å", "Si": "6 Pd at 2.42 to 2.64 Å and 2 Ge at 2.86 Å"}, "shortest_distances_of_other_pairs_Å": {"Ge–Ge": 3.51, "Si–Si": 3.51}, "lowest_mixture_of_other_formulas": [{"formula": "Pd2Si", "space_group": "P-62m", "share_of_atoms": 0.75, "formation_energy_eV_per_atom": -0.683, "structure_is_from": "the Materials Project"}, {"formula": "Ge", "share_of_atoms": 0.25}], "energy_above_that_mixture_meV_per_atom": 62}, "notes_on_the_results": {"notes": ["Another structure of this formula, one from OQMD in space group P2_1/m, lies 13 meV per atom below the crystal. That structure has a formation energy of −0.463 eV per atom and 15.5 Å³ per atom, and is listed with 8 atoms in its primitive cell. On its own mesh of k-points, that structure's gap is zero in r²SCAN.", "No lower state came from starting with parallel spins."]}, "run_times": {"relaxation_and_ground_state": ["The learned potential PET-MAD, first guess at the structure, which DFT may not use (8 atoms): 11 s on 4 vCPUs (Intel Xeon).", "r²SCAN single point, 5 runs (8 atoms): from 15 s (240 k-points, light settings) to 37 s (240 k-points, spin-polarised, light settings) on 4 vCPUs (Intel Xeon), summing to 2.0 min.", "r²SCAN relaxation, 2 runs (8 atoms): 10 s (672 k-points, 5 steps) and 15 s (320 k-points, 6 steps) on 16 vCPUs.", "r²SCAN single point with band energies (8 atoms, 360 k-points, bands at 307 k-points): 17 s on 16 vCPUs (Intel Xeon).", "Together these used 20 vCPU-minutes."]}}